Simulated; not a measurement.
{"formula": "Na4ZnFeO6", "space_group": "C2", "property": "orbital make-up of the electronic states", "method": {"name": "r²SCAN+U (U = 2.5 eV on Fe), with Löwdin's projections of the states", "program": "our DFT code", "known_error": "In our tests on eleven compounds of Cr to Ni, VASP's U, which acts on other orbitals than our DFT code's, gave the d states 1 to 9 points more of the valence edge, in one made the lowest empty state another band's, and moved the d states' centre up by up to 0.4 eV and the anion's p down by up to 0.6 in the five where those were compared, while another choice of orbitals often changes a share by 10 to 60% of itself."}, "notes": ["Our DFT code projects the states on free atoms' orbitals, made orthogonal by Löwdin's method, and our own script averages over energy, so counts and shares are approximate.", "A shell's centre is the mean energy of the middle 80% of its filled states, over all its element's atoms, and its marks are the means around their 10% and 90% points. Its count includes its share of the bonds, so a formally empty shell has one too.", "What a shell has below the lowest energy that is counted, as in the 2s bands of N, O and F, is left out, so its count can be short.", "In our tests against measurement (in arXiv:1505.05245 and arXiv:2007.11150), r²SCAN put the d states of Zn and Cd 1.6 to 3.2 eV too high.", "Energies are from the valence-band top, and states are counted down to −12 eV, or −17 for Zn 3d. A shell may have gaps between its marks, so its centre is a mean and needn't be a level. Weight in a distant band can pull a mark far out, and the centre too.", "The U lowers the filled states of the shell that it acts on and raises the empty ones, so these figures depend on its size.", "The shares of the highest filled and the lowest empty state are means over any states that are degenerate with them. Those within 0.3 eV can differ, since a flatter band nearby can outweigh that state.", "The rest of the states lies in shells that aren't named, such as most elements' outer s, or in no orbital, as between the atoms. Most metals' empty p shells aren't projected on, so their neighbours' counts and shares take in part of that weight.", "The remaining notes are on the crystal's structure and ground state.", "In our tests on oxides, the gap in r²SCAN with a U missed measured ones by 0.5 eV on average, and was about as often too wide as too narrow.", "r²SCAN+U can choose the wrong magnetic order, or give one to a crystal that really has none."], "caution": "The crystal's structure or ground state is in some doubt; see the notes after the results.", "values": {"filled_shells": {"Zn 3d": {"electrons_per_atom": 9.8, "centre_eV": -5.15, "lower_mark_eV": -5.7, "upper_mark_eV": -3.2}, "Fe 3d": {"electrons_per_atom": 5.6, "centre_eV": -5.28, "lower_mark_eV": -6.6, "upper_mark_eV": -2.3}, "O 2p": {"electrons_per_atom": 5.1, "centre_eV": -2.05, "lower_mark_eV": -4.6, "upper_mark_eV": -0.4}}, "shares_within_0.3_eV_of_the_valence_band_top_percent": {"O 2p": 91, "Zn 3d": 6, "Fe 3d": 1, "the rest": 2}, "shares_within_0.3_eV_of_the_conduction_band_bottom_percent": {"O 2p": 85, "Zn 3d": 11, "Fe 3d": 1, "the rest": 3}, "shares_of_the_highest_filled_state_percent": {"O 2p": 90, "Zn 3d": 7, "Fe 3d": 1, "the rest": 2}, "shares_of_the_lowest_empty_state_percent": {"O 2p": 86, "Zn 3d": 10, "Fe 3d": 1, "the rest": 3}}, "structure": {"cell": {"a": 5.383, "b": 9.113, "c": 5.616, "beta": 110.14}, "sites": [["Na", "2a", 0, 0, 0], ["Na", "2a", 0, 0.318, 0], ["Na", "2a", 0, 0.659, 0], ["Na", "2b", 0, 0.1576, 0.5], ["Zn", "2b", 0, 0.8231, 0.5], ["Fe", "2b", 0, 0.4856, 0.5], ["O", "4c", 0.1909, 0.647, 0.7032], ["O", "4c", 0.229, 0.4746, 0.3057], ["O", "4c", 0.2278, 0.3528, 0.7118]], "relaxed_in": "r²SCAN+U (U = 2.5 eV on Fe)", "starting_structure": "a calculated one from the Open Quantum Materials Database"}, "ground_state": {"method": "r²SCAN+U", "program": "our DFT code", "energy_above_hull_meV_per_atom": 52, "magnetic_order": "antiferromagnetic"}, "notes_on_the_results": {"notes": ["The remaining notes are on the crystal's structure and ground state.", "In its magnetic order, a distortion strains the crystal by up to 0.4% and shifts atoms by up to 0.02 Å, which is averaged out in the structure that is given.", "The electrons with a U may settle in several states, and this is the lowest that a search found in this cell."]}, "run_times": {"this_property": ["Our DFT code, r²SCAN+U single point with density of states (24 atoms, 144 k-points, 847-point k-mesh for the density of states, spin-polarised): 7.6 min on 16 vCPUs (Intel Xeon)."]}}